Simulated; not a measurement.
{"property": "core-level binding energies and their shifts (XPS)", "surface": "bare wurtzite ZnO(10-10)", "species": "What this step leaves on the surface.", "step": "Dissociative adsorption, on bare wurtzite ZnO(10-10): ZnEt₂ dissociates at its bond to Et", "equation": "ZnEt₂ → ZnEt* + Et*", "notation": "A star marks what is bound to the surface. Et is ethyl.", "molecules": ["ZnEt₂, diethylzinc (DEZ)"], "structure_from": "r²SCAN+rVV10 in our DFT code relaxed it, after a search with a learned potential. In that functional the step's energy is -1.83 eV, where a negative one is downhill. That doesn't show that the step occurs, and the product may have lower forms.", "series": ["Core levels after a step on several surfaces: ZnEt₂ dissociates at its bond to Et, changing the surface", "Core levels after a step on bare wurtzite ZnO(10-10): ZnEt₂ loses one Et after another, the first as it arrives from the gas, changing the number of ligands already lost"], "slab": "The slab was cut from the bulk crystal, with 4 bilayers, of which the lowest 2 are held. Its back is bare and relaxed. Here its cell has 65 Zn, 64 O, 4 C and 10 H in all, on 1.34 nm², which makes 0.75 of the added species per nm².", "definition": "A binding energy is the energy that takes one electron out of that atom's core shell, with the other electrons relaxed and the nuclei held, as in the main line of an X-ray photoelectron spectrum (XPS). It counts from the clean face's vacuum level, with the substrate's own lines held where they are on the clean face, as spectra are aligned in practice. A measured spectrum counts from the sample's Fermi level, and so lies several eV lower, so it's the distances between the lines here, the substrate's included, that compare with one. A shift is this line less the other, so that a positive one is a higher binding energy. Its initial-state part is the change in the depth of the shell's Kohn–Sham level without a hole, and its final-state part is the rest, which is negative where the hole is better screened. Satellites, multiplets and vibrations are left out.", "method": "Plane-wave PAW DFT in VASP 6.6.1, in r²SCAN, HSE06 and PBEsol, all on that one structure, with a cutoff of 450 eV, real-space projectors, Gaussian smearing of 0.05 eV, the Γ point, and the Coulomb kernel cut off across the vacuum. The PAW files are Zn, O, C and H. Each energy is the difference of two self-consistent total energies, with and without the hole (ΔSCF). The hole is spherical and has no spin, and the rest of the core is frozen. The runs have no spin. The electron leaves the slab. Our own classical correction turns the thin slab, with a hole in every cell, into a thick solid with one hole. It treats the hole as a charge in a layered dielectric (after Komsa and Pasquarello, Phys. Rev. Lett. 110, 095505, 2013), whose permittivity is the slab's own answer to a field in r²SCAN. With a hole the bands' fillings are held, with few or no empty bands, so VASP's warnings of too few bands and of their order are expected. The energy is minimised until a step gains under 3 meV, or for at most 16 steps (twice, if those still gain over 30), in PBEsol from the ground state's orbitals, and then in each other functional from the last one's. That aims at the state which grows out of the ground state, though where the hole pulls an empty level down, electrons can drift into it. Charges are Bader's, from critic2, and count the hole's own. They're only a rough guide to a shift, since a hole makes its atom's basin swell, and the border between two atoms of one element moves easily. So a species' gain of Bader electrons overstates what the hole draws from the slab, most of all where its atom is bonded to the surface. A bond here is a distance within about 0.4 Å of the sum of two covalent radii.", "scale": "The calculation gives only differences, so each functional is made to match one measured line of each element, which no shift depends on: Zn 2p3/2 at 1021.8 eV from the Fermi level in zinc (as given by the X-Ray Data Booklet), with HSE06 made to match r²SCAN on ZnMe2 gas instead; C 1s at 290.84 eV in CH4 gas (as given by Wang and Chong, 2025); O 1s at 539.9 eV in H2O gas (as given by Ozaki et al., 2016). ", "known_errors": "Our lab check was on OH, water and small molecules on oxides, half of them on TiO₂. r²SCAN missed 14 measured shifts between two lines of one element in one sample by 0.30 eV on average, or 11% of their mean size (HSE06 by 0.31 eV and PBEsol by 0.29 eV), and by 1.1 at most, and had the right sign in 14 of the 14 of 0.2 eV or more. It missed 4 distances between lines of unlike elements by 0.34 eV on average, or 0.16% (HSE06 by 0.26 eV and PBEsol by 0.53 eV), and by 0.5 at most. That met our own marks. It had no case like this one, with such a species on this sort of substrate, so these values' errors may be larger. The scale of Zn is set in a metallic crystal, and carries over to other materials less well. On such scales r²SCAN's binding energies of gases were off from measurements by -0.1 to +0.1 eV for Sn, -1.2 to -0.3 eV for Ti, -1.1 to -0.3 eV for Cr, +0.3 to +0.4 eV for Fe and +0.2 to +0.9 eV for Co (at most 0.3%), and no other element was tested. A distance between such a line and another element's has that error too, and shifts between like compounds should be surer. On the molecules by which we chose the PAW files, r²SCAN's shifts differed on average from those of all-electron PySCF, whose whole core relaxes, by 0.14 eV for Zn (6%; 3 molecules; 0.29 eV in the final-state part alone), 0.05 eV for C (1%; 10 molecules; 0.03 eV in the final-state part alone) and 0.03 eV for O (2%; 8 molecules; 0.05 eV in the final-state part alone). In tests on a few insulators and semiconductors, a line moved by 0.03 eV on average and 0.16 at most with the holes twice as far apart, at the same coverage (21 holes, in PBEsol); by 0.03 eV on average and 0.10 at most with a thicker slab (9 holes, in PBEsol); by 0.01 eV on average and 0.08 at most with a finer k-mesh (15 holes, in PBEsol); by 0.03 eV on average and 0.13 at most with a cutoff of 600 eV and exact projectors (9 holes, in r²SCAN). Between our thin slabs of one compound, the distance of the substrate's own lines from each other varies by up to about 0.4 eV (0.7 in SrTiO₃). No shift of a surface species from a free molecule was checked against measurements, and such a one also has the error of the face's vacuum level. The lines are for this coverage, and include the field of the species in the other cells. In three PBEsol tests outside metals, a quarter of the coverage moved a line by 0.14 to 0.37 eV, or 14 to 27% of the species' change to the vacuum level. A line also depends on its structure: bonds 0.02 Å shorter moved one molecule's Hf 4f by 0.22 eV.", "substrate": {"about": "Its own lines are of a hole on one atom near the clean slab's middle, which is only 5 Å under its outermost atoms, moved by their initial-state shifts to the mean of that element's atoms there.", "binding_energy_eV": {"Zn 2p3/2": {"r²SCAN": 1026.1, "HSE06": 1026.16, "PBEsol": 1026.03}, "O 1s": {"r²SCAN": 535.47, "HSE06": 535.37, "PBEsol": 535.62}}, "electronic_permittivity_in_the_slab's_middle_in_r²SCAN": 4.7, "change_of_the_vacuum_level_from_the_clean_face's_in_r²SCAN_eV": -0.28}, "lines": [{"line": "Zn 2p3/2", "atom": "Zn1", "which_is": "Zn in C2H5Zn, bonded to C, and to O of the surface", "atoms_like_it_with_itself": 1, "bond_lengths_ang": {"C": [1.92], "surface O": [1.85]}, "height_over_the_clean_face's_outermost_heavy_atom_ang": 1.5, "binding_energy_eV": {"r²SCAN": 1027.62, "HSE06": 1027.66, "PBEsol": 1027.48}, "shifts": [{"from": "the substrate's own line", "eV": {"r²SCAN": 1.51, "HSE06": 1.49, "PBEsol": 1.45}, "initial-state_part_in_r²SCAN_eV": 1.78, "final-state_part_in_r²SCAN_eV": -0.27}, {"from": "free ZnEt2's Zn bonded to 2 C", "eV": {"r²SCAN": -0.8, "HSE06": -0.75, "PBEsol": -0.89}, "initial-state_part_in_r²SCAN_eV": 0.49, "final-state_part_in_r²SCAN_eV": -1.29}], "in_r²SCAN": {"bader_charge_without_and_with_the_hole_e": [0.95, 1.47], "species'_gain_of_bader_electrons_with_the_hole": 0.23, "correction_for_the_hole's_images_already_included_eV": 2.63}}, {"line": "C 1s", "atom": "C2", "which_is": "C in C2H5, bonded to 2 H and C, and to Zn of the surface", "atoms_like_it_with_itself": 1, "bond_lengths_ang": {"H": [1.09, 1.1], "C": [1.53], "surface Zn": [1.98]}, "height_over_the_clean_face's_outermost_heavy_atom_ang": 2.1, "binding_energy_eV": {"r²SCAN": 288.19, "HSE06": 288.16, "PBEsol": 288.35}, "shifts": [{"from": "free ZnEt2's C bonded to 2 H, C and Zn", "eV": {"r²SCAN": -1.27, "HSE06": -1.3, "PBEsol": -1.26}, "initial-state_part_in_r²SCAN_eV": 0.2, "final-state_part_in_r²SCAN_eV": -1.47}], "in_r²SCAN": {"bader_charge_without_and_with_the_hole_e": [-0.27, -1.11], "species'_gain_of_bader_electrons_with_the_hole": 0.41, "correction_for_the_hole's_images_already_included_eV": 2.7}}, {"line": "C 1s", "atom": "C3", "which_is": "C in C2H5Zn, bonded to 2 H, C and Zn", "atoms_like_it_with_itself": 1, "bond_lengths_ang": {"H": [1.09, 1.09], "C": [1.53], "Zn": [1.92]}, "height_over_the_clean_face's_outermost_heavy_atom_ang": 2.9, "binding_energy_eV": {"r²SCAN": 289.25, "HSE06": 289.25, "PBEsol": 289.36}, "shifts": [{"from": "free ZnEt2's C bonded to 2 H, C and Zn", "eV": {"r²SCAN": -0.21, "HSE06": -0.22, "PBEsol": -0.25}, "initial-state_part_in_r²SCAN_eV": 0.99, "final-state_part_in_r²SCAN_eV": -1.2}], "in_r²SCAN": {"bader_charge_without_and_with_the_hole_e": [-0.26, -1.1], "species'_gain_of_bader_electrons_with_the_hole": 0.21, "correction_for_the_hole's_images_already_included_eV": 2.82}}, {"line": "C 1s", "atom": "C4", "which_is": "C in C2H5, bonded to 3 H and C", "atoms_like_it_with_itself": 1, "bond_lengths_ang": {"H": [1.1, 1.1, 1.1], "C": [1.53]}, "height_over_the_clean_face's_outermost_heavy_atom_ang": 2.3, "binding_energy_eV": {"r²SCAN": 289.36, "HSE06": 289.35, "PBEsol": 289.37}, "shifts": [{"from": "free ZnEt2's C bonded to 3 H and C", "eV": {"r²SCAN": -1.01, "HSE06": -1.02, "PBEsol": -1.04}, "initial-state_part_in_r²SCAN_eV": 0.46, "final-state_part_in_r²SCAN_eV": -1.47}], "in_r²SCAN": {"bader_charge_without_and_with_the_hole_e": [0.01, -1.11], "species'_gain_of_bader_electrons_with_the_hole": 0.23, "correction_for_the_hole's_images_already_included_eV": 2.73}}, {"line": "C 1s", "atom": "C5", "which_is": "C in C2H5Zn, bonded to 3 H and C", "atoms_like_it_with_itself": 1, "bond_lengths_ang": {"H": [1.09, 1.1, 1.1], "C": [1.53]}, "height_over_the_clean_face's_outermost_heavy_atom_ang": 2.5, "binding_energy_eV": {"r²SCAN": 290.05, "HSE06": 290.08, "PBEsol": 290.01}, "shifts": [{"from": "free ZnEt2's C bonded to 3 H and C", "eV": {"r²SCAN": -0.32, "HSE06": -0.29, "PBEsol": -0.4}, "initial-state_part_in_r²SCAN_eV": 1.08, "final-state_part_in_r²SCAN_eV": -1.4}], "in_r²SCAN": {"bader_charge_without_and_with_the_hole_e": [-0.03, -1.07], "species'_gain_of_bader_electrons_with_the_hole": 0.15, "correction_for_the_hole's_images_already_included_eV": 2.77}}, {"line": "Zn 2p3/2", "atom": "Zn6", "which_is": "surface Zn bonded to 3 O, and to C of the species", "atoms_like_it_with_itself": 1, "bond_lengths_ang": {"O": [2.01, 2.04, 2.1], "species C": [1.98]}, "height_over_the_clean_face's_outermost_heavy_atom_ang": 0.2, "binding_energy_eV": {"r²SCAN": 1025.95, "HSE06": 1025.93, "PBEsol": 1025.91}, "shifts": [{"from": "the substrate's own line", "eV": {"r²SCAN": -0.15, "HSE06": -0.24, "PBEsol": -0.11}, "initial-state_part_in_r²SCAN_eV": 0.1, "final-state_part_in_r²SCAN_eV": -0.25}], "in_r²SCAN": {"bader_charge_without_and_with_the_hole_e": [1.07, 1.64], "correction_for_the_hole's_images_already_included_eV": 2.5}}, {"line": "O 1s", "atom": "O7", "which_is": "surface O bonded to 3 Zn, and to Zn of the species", "atoms_like_it_with_itself": 1, "bond_lengths_ang": {"Zn": [1.96, 1.98, 2.1], "species Zn": [1.85]}, "height_over_the_clean_face's_outermost_heavy_atom_ang": 0.0, "binding_energy_eV": {"r²SCAN": 535.42, "HSE06": 535.33, "PBEsol": 535.61}, "shifts": [{"from": "the substrate's own line", "eV": {"r²SCAN": -0.04, "HSE06": -0.05, "PBEsol": -0.01}, "initial-state_part_in_r²SCAN_eV": -0.1, "final-state_part_in_r²SCAN_eV": 0.06}], "in_r²SCAN": {"bader_charge_without_and_with_the_hole_e": [-1.26, -0.8], "correction_for_the_hole's_images_already_included_eV": 2.48}}], "agreement_of_the_functionals": {"shifts_whose_sign_they_agree_on": 7, "shifts_whose_sign_they_disagree_on": 0, "other_shifts_within_0.1_eV_of_zero_in_one_or_more": 1, "their_mean_span": "0.07 eV, or 11% of the shifts' mean size"}, "clean_face's_top_atoms'_binding_energies_in_r²SCAN_eV": ["O bonded to 3 Zn, 0.0 Å deep: 534.74", "Zn bonded to 3 O, 0.3 Å deep: 1026.92", "Zn bonded to 4 O, 0.8 Å deep: 1025.75", "O bonded to 4 Zn, 1.0 Å deep: 535.83"], "structure": {"about": "In Å, with z along the outward normal. The atoms with lines are numbered, and the rest of the species and the slab's nearest atoms follow.", "cell_ang": [[12.903, 0.0, 0.0], [0.0, 10.392, 0.0], [0.0, 0.0, 23.0]], "atoms": ["Zn1 0.00 0.00 0.00", "C2 1.54 -2.95 0.68", "C3 -0.85 0.88 1.48", "C4 3.06 -3.04 0.85", "C5 -1.78 2.00 1.00", "Zn6 1.11 -2.55 -1.21", "O7 1.01 -0.48 -1.48", "H -2.36 2.44 1.81", "H -1.21 2.83 0.55", "H -2.50 1.60 0.27", "H -1.42 0.12 2.02", "H -0.10 1.27 2.18", "H 3.55 -2.09 0.59", "H 3.37 -3.26 1.87", "H 3.49 -3.84 0.23", "H 1.08 -3.91 0.95", "H 1.14 -2.21 1.38", "Zn 2.72 0.06 -2.27", "Zn -0.51 0.12 -2.59", "O -0.42 -3.05 -2.41", "O 2.68 -3.06 -2.41", "Zn 4.29 -2.34 -1.69", "Zn -2.08 -7.47 -1.72", "O -1.97 -0.47 -1.42", "O 4.33 -5.68 -1.47", "O 4.33 -0.49 -1.44", "Zn 2.72 -5.01 -2.28", "O -2.09 -5.64 -1.46", "O -3.68 -8.30 -2.39", "O 1.12 -5.69 -1.47", "Zn -3.66 0.13 -2.22", "Zn -0.47 -5.02 -2.27", "O -0.50 -8.31 -2.44", "O 2.73 -8.35 -2.42", "O 2.73 -0.50 -4.21", "Zn -2.06 -2.30 -1.81", "O -0.49 -0.55 -4.37", "Zn 1.13 -7.48 -1.86", "Zn 2.71 -2.47 -4.27", "Zn -0.44 -2.52 -4.31"]}, "run_times": ["the ground state of a slab in VASP, in PBEsol and then r²SCAN and then HSE06, with its answer to a field (143 atoms): 2,612 s on 16 vCPUs (AMD EPYC).", "a core hole of a slab in VASP, in PBEsol and then r²SCAN and then HSE06, 7 runs (143 atoms): 1,740 to 3,531 s each on 16 vCPUs (AMD EPYC, Intel Xeon)."]}